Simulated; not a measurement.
{"formula": "C28H20Br2HgN8O2", "space_group": "P-1", "property": "point defect", "of": {"defect": "Br vacancy"}, "method": {"name": "DD-RSH-CAM supercell at one k-point, with the atoms held where r²SCAN+rVV10 left them after a search in PBEsol, and corrected for its size", "program": "VASP 6.6.1, with our DFT code for the band gap and the permittivities, and pydefect 0.10.1 for the correction", "known_error": "Seven anion vacancies' levels were 0.2 eV from measured ones on average."}, "notes": ["Charges from +3 to −1 were calculated, in a supercell of 183 atoms whose images lie 11.4 Å apart. There, at one mean-value k-point, away from Γ, VASP relaxed 15 defect structures with PBEsol, and then, with r²SCAN+rVV10, the best at each charge that the defect held. A relaxation stops, often at its first step in the second functional, once it is predicted to gain under 4 meV more in the first or 8 meV in the second, and that gain is counted. One that runs out of steps may have up to 50 meV left. The size correction (after Kumagai and Oba) uses a static permittivity of 3.6 to 5.6 by axis.", "VASP then ran DD-RSH-CAM on three of the defect's structures and on the perfect cell, with the atoms held. Those are the states that were stable in r²SCAN or might become so, and the hybrid hasn't tested any other charge. The valence-band top is the perfect cell's highest level, moved by r²SCAN's step from its k-point to the true top, and the gap of 3.6 eV is DD-RSH-CAM's by our DFT code. These values leave out spin–orbit coupling, which hardly changes the ground state's gap. DD-RSH-CAM's share of exact exchange falls from 100% at short range to 29% at long range, which is the inverse of the crystal's electronic permittivity, and is half way between at 0.4 Å.", "Only the nearest neighbours are listed, so longer bonds may be left out.", "In our tests on nine oxides of Zn, Cd or main-group metals, DD-RSH-CAM's gap was always wider than the measured one, by 0.7 eV on average. So this gap may be too wide, and levels may lie nearer one edge or both than is given.", "The remaining notes are on the crystal's structure and ground state.", "The gap in r²SCAN+rVV10 is typically 20 to 30% too narrow, by our tests."], "caution": "The crystal's structure or ground state is in some doubt; see the notes after the results.", "values": {"host_band_gap_eV": 3.61, "stable_charges": [1, -1], "transition_levels": [{"charges": "+1/-1", "above_valence_band_eV": 1.76, "below_conduction_band_eV": 1.85}]}, "structure": {"cell": {"a": 3.8, "b": 12.009, "c": 14.173, "alpha": 99.27, "beta": 90.89, "gamma": 90.61}, "sites": [["Hg", "1a", 0, 0, 0], ["C", "2i", -0.0024, 0.8959, 0.6616], ["C", "2i", 0.0158, 0.5637, 0.8015], ["C", "2i", 0.0369, 0.4776, 0.7216], ["C", "2i", 0.0421, 0.3037, 0.5709], ["C", "2i", 0.0741, 0.0953, 0.2415], ["C", "2i", 0.1016, 0.6321, 0.2733], ["C", "2i", 0.1281, 0.2075, 0.4042], ["C", "2i", 0.1332, 0.458, 0.1156], ["C", "2i", 0.1922, 0.4943, 0.6354], ["C", "2i", 0.1998, 0.4078, 0.5597], ["C", "2i", 0.1856, 0.0793, 0.7841], ["C", "2i", 0.2459, 0.6524, 0.1865], ["C", "2i", 0.2612, 0.5671, 0.1095], ["C", "2i", 0.2711, 0.0676, 0.6877], ["O", "2i", 0.3143, 0.2773, 0.3738], ["N", "2i", 0.0174, 0.2131, 0.4955], ["N", "2i", 0.0203, 0.9971, 0.8191], ["N", "2i", 0.1011, 0.717, 0.3494], ["N", "2i", 0.177, 0.9758, 0.6264], ["H", "2i", 0.1246, 0.8547, 0.4912], ["H", "2i", 0.1226, 0.6467, 0.7965], ["H", "2i", 0.1495, 0.3911, 0.0546], ["H", "2i", 0.2079, 0.1627, 0.2131], ["H", "2i", 0.2536, 0.1546, 0.8344], ["H", "2i", 0.3055, 0.5762, 0.63], ["H", "2i", 0.3144, 0.4175, 0.4924], ["H", "2i", 0.3432, 0.7363, 0.1818], ["H", "2i", 0.3736, 0.5843, 0.0435], ["H", "2i", 0.4214, 0.1331, 0.661], ["Br", "2i", 0.5657, 0.1709, 0.0259]], "relaxed_in": "r²SCAN+rVV10", "starting_structure": "a measured one from the Crystallography Open Database"}, "ground_state": {"method": "r²SCAN+rVV10", "program": "our DFT code", "energy_above_hull_meV_per_atom": 231, "magnetic_order": "none"}, "notes_on_the_results": {"notes": ["As the Fermi level rises through the gap, the defect's charge goes from +1 to −1. (+1/−1) lies 1.76 eV above the valence-band top and 1.85 eV below the conduction-band bottom. It takes more than one electron at once (negative U), and there the charge 0 lies 0.19 eV higher.", "Counting from the valence-band top, the study from r²SCAN+rVV10's energies, in HSE06's gap of 2.5 eV, has (+1/−1) at 1.26 eV. That puts (+1/−1) 1.24 eV below HSE06's conduction-band bottom.", "At a charge of +1, its 2 nearest Hg (at first 2.63 to 2.93 Å away) move about 0.25 Å outwards, and its 3 nearest H (at first 2.92 to 3.07 Å away) move by under 0.05 Å on average. At a charge of −1, one Hg atom nearby moves 1.5 Å towards the site, and then has 1 Hg at 2.66 Å, 1 Br at 2.68 Å and 2 N at 2.83 Å.", "The remaining notes are on the crystal's structure and ground state.", "The crystal's relaxation moved far from the starting structure.", "Its volume ends 7% smaller than in the measured structure from which it began. The calculation leaves out thermal and zero-point expansion."]}, "run_times": {"this_property": ["Our DFT code, r²SCAN DFPT permittivity and Born charges with their ground state (61 atoms, 24 k-points, further k-points of its own for the field's response): 2.5 min on 16 vCPUs (Intel Xeon).", "Our DFT code, RPA@r²SCAN dielectric matrix at one q-point with its ground state (61 atoms, 2 k-points, 2,662 empty bands, 100 eV screening cutoff): 7.9 min on 16 vCPUs (Intel Xeon).", "Our DFT code, DD-RSH-CAM single point (61 atoms, 20 k-points): 7.4 min on 32 vCPUs (Intel Xeon).", "Our DFT code, DD-RSH-CAM's screened stand-in single point with band energies (61 atoms, 20 k-points, bands at 2 k-points): 7.9 min on 32 vCPUs (Intel Xeon).", "Our DFT code, r²SCAN single point, 2 runs (61 atoms): 10 s (16 k-points) and 21 s (72 k-points) on 16 vCPUs.", "Our DFT code, r²SCAN single point with band energies, 3 runs (61 atoms): from 17 s (16 k-points, bands at 30 k-points) to 30 s (16 k-points, bands at 71 k-points) on 16 vCPUs, summing to 73 s.", "Our DFT code, HSE06 single point with band energies (61 atoms, 20 k-points, bands at 2 k-points): 9.7 min on 32 vCPUs (Intel Xeon).", "Our DFT code, r²SCAN DFPT Γ-point phonons, permittivity and Born charges with their ground state (61 atoms, 24 k-points, further k-points of its own for the field's response): 3.3 min on 16 vCPUs (AMD EPYC).", "Our DFT code, r²SCAN DFPT Γ-point phonons with their ground state (61 atoms, 108 k-points): 51 min on 16 vCPUs (Intel Xeon).", "pydefect, finite-size charge corrections, 16 runs: 2 to 4 s each on 4 vCPUs, summing to 45 s.", "Its runs, timed or not, include those on the perfect crystal, and the semilocal search for the defect's structures."]}}